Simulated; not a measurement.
{"formula": "Rb2AgAsS4", "space_group": "Fddd", "property": "band gap", "method": {"name": "HSE06, without phonons or spin–orbit coupling, but for the values that name the coupling", "program": "dft", "known_error": "In our tests on 80 compounds of Cu or Ag, HSE06 missed the measured gap by 0.35 eV on average, and was usually too narrow."}, "notes": ["HSE06's band edges were sought on its k-mesh, at points where the ground state's bands lie at or near their edges, and where its own levels pointed to a narrower gap. So a place that symmetry doesn't fix is usually taken from those bands, and is only rough.", "Coordinates of k are in the reciprocal axes of the conventional cell."], "caution": "The crystal's structure or ground state is in some doubt; see the notes after the results.", "structure": {"origin_choice": 2, "cell": {"a": 6.394, "b": 12.81, "c": 22.451}, "sites": [["Rb", "16g", 0.125, 0.125, 0.4422], ["Ag", "8a", 0.125, 0.125, 0.125], ["As", "8b", 0.125, 0.125, 0.625], ["S", "32h", 0.0754, 0.2781, 0.9309]], "relaxed_in": "r²SCAN+rVV10", "starting_structure": "a calculated one from the Open Quantum Materials Database"}, "values": {"band_gap_eV": 2.72, "gap_type": "indirect", "valence_top_at": "near k = (0.49, 0, 0.05)", "conduction_bottom_at": "Γ", "least_direct_gap_eV": 2.97, "least_direct_gap_at": "near k = (0.56, 0, 0.05)", "band_gap_with_spin_orbit_eV": 2.71}, "ground_state": {"method": "r²SCAN+rVV10", "program": "dft", "energy_above_hull_meV_per_atom": 26, "band_gap_eV": 1.85, "magnetic_order": "none"}, "notes_on_the_results": {"notes": ["The gap with spin–orbit coupling is HSE06's, less the 0.01 eV that the coupling takes from the gap in r²SCAN on this structure.", "The remaining notes are on the crystal's structure and ground state.", "Another structure of this formula, one from OQMD in space group P-1, lies 26 meV per atom below the crystal."]}, "run_times": {"this_property": ["HSE06 single point with band energies (16 atoms, 24 k-points, bands at 4 k-points): 15 s on 16 vCPUs (AMD EPYC).", "r²SCAN single point, 2 runs (16 atoms): 15 s (96 k-points) and 17 s (20 k-points) on 4 vCPUs (Intel Xeon).", "r²SCAN single point with band energies, 3 runs (16 atoms, 20 k-points): from 5 s (bands at 47 k-points) to 11 s (bands at 30 k-points) on 16 vCPUs, summing to 27 s.", "r²SCAN+SOC single point with band energies (16 atoms, 20 k-points, with a search for the band edges over many further k-points): 31 s on 16 vCPUs (Intel Xeon).", "Together these used 22 vCPU-minutes.", "Of these, the runs added for a study of the band edges with spin–orbit coupling (methods run: r²SCAN, r²SCAN+SOC) used 18 vCPU-minutes.", "A calculation may also rest on runs that weren't added for it."]}}